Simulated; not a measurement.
{"formula": "Ti3Ni4Ga", "space_group": "P4/mmm", "property": "orbital make-up of the electronic states", "method": {"name": "r²SCAN, with Löwdin's projections of the states", "program": "our DFT code", "known_error": "In our tests on 61 crystals, our DFT code and VASP agreed within 0.05 eV on a centre and 1 point on a share nine times in ten, but another choice of orbitals often changes a share by 10 to 60% of itself, and typically moves a centre by 0.1 eV, or by 0.3 for an early metal's d and 0.7 for a metal's p."}, "notes": ["Our DFT code projects the states on free atoms' orbitals, made orthogonal by Löwdin's method, and our own script averages over energy, so counts and shares are approximate.", "A shell's centre is the mean energy of the middle 80% of its filled states, over all its element's atoms, and its marks are the means around their 10% and 90% points. Its count includes its share of the bonds, so a formally empty shell has one too.", "Energies are from the Fermi level, and states are counted down to −12 eV, or −17 for Ti 3d, Ga 4s and Ga 4p. A shell may have gaps between its marks, so its centre is a mean and needn't be a level. Weight in a distant band can pull a mark far out, and the centre too.", "Densities of states are of both spins, and are converged to about 5%, except beside narrow peaks and in dips. Those at the Fermi level are averaged over about 0.1 eV, so beside a steep edge they take in its tail.", "The rest of the states lies in shells that aren't named, such as most elements' outer s, or in no orbital, as between the atoms. Most metals' empty p shells aren't projected on, so their neighbours' counts and shares take in part of that weight."], "values": {"filled_shells": {"Ti 3d": {"electrons_per_atom": 2.9, "centre_eV": -2.5, "lower_mark_eV": -4.5, "upper_mark_eV": -0.3}, "Ni 3d": {"electrons_per_atom": 8.8, "centre_eV": -2.49, "lower_mark_eV": -3.7, "upper_mark_eV": -1.1}, "Ga 4s": {"electrons_per_atom": 1.3, "centre_eV": -7.59, "lower_mark_eV": -9.1, "upper_mark_eV": -3.3}, "Ga 4p": {"electrons_per_atom": 2.8, "centre_eV": -3.72, "lower_mark_eV": -6.0, "upper_mark_eV": -0.9}}, "states_at_the_fermi_level_per_eV_per_atom": 0.97, "mean_states_per_eV_per_atom_in_ranges_from_the_fermi_level": {"−1.5 to 0 eV": 0.66, "−0.3 to 0 eV": 0.92, "0 to 0.3 eV": 1.14, "0 to 1.5 eV": 1.04}, "shares_at_the_fermi_level_percent": {"Ti 3d": 51, "Ni 3d": 34, "Ga 4p": 4, "the rest": 10}, "states_at_the_fermi_level_per_eV_per_atom_of_its_element": {"Ti 3d": 1.33, "Ni 3d": 0.67, "Ga 4s": 0.033, "Ga 4p": 0.3}}, "structure": {"cell": {"a": 4.209, "c": 5.863}, "sites": [["Ti", "1a", 0, 0, 0], ["Ti", "1b", 0, 0, 0.5], ["Ti", "1c", 0.5, 0.5, 0], ["Ni", "4i", 0, 0.5, 0.2435], ["Ga", "1d", 0.5, 0.5, 0.5]], "relaxed_in": "r²SCAN", "starting_structure": "a calculated one from the Alexandria database"}, "ground_state": {"method": "r²SCAN", "program": "our DFT code", "energy_above_hull_meV_per_atom": 85, "magnetic_order": "none"}, "notes_on_the_results": {"notes": ["Within 1.5 eV of the Fermi level the density of states, per eV and atom and averaged over about 0.1 eV, is highest (1.41) at the upper end of that range. Within 1.5 eV of the Fermi level it is lowest (0.26) at −1.25 eV."]}, "run_times": {"this_property": ["Our DFT code, r²SCAN single point with density of states (8 atoms, 486 k-points, 2,816-point k-mesh for the density of states): 12 s on 16 vCPUs (AMD EPYC)."]}}